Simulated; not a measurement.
{"formula": "Pd3In2P", "space_group": "Cmcm", "property": "electric field gradients and quadrupole couplings", "method": {"name": "r²SCAN", "program": "dft", "known_error": "In our tests on 74 crystals, 83 quadrupole couplings of various elements lay typically 10% from the measured ones, and within 25% four times in five, though small ones can be far off."}, "notes": ["The gradients are for atoms at rest. Vzz is the tensor's principal value of largest size. A coupling is the size of eQVzz/h, for the isotope's tabulated quadrupole moment Q (Stone, IAEA, INDC(NDS)-0833, 2021). A site's number counts its element's sites in the structure's order.", "Spin–orbit coupling is left out, which can move the gradients at and beside In. In our tests it moved some heavy elements' by next to nothing, and Bi's in Bi₂Se₃ by over half."], "caution": "Some of these results are doubtful; see the notes after them.", "structure": {"cell": {"a": 11.715, "b": 6.268, "c": 5.857}, "sites": [["Pd", "4a", 0, 0, 0], ["Pd", "8e", 0.3762, 0, 0], ["In", "8g", 0.189, 0.1431, 0.25], ["P", "4c", 0, 0.6991, 0.25]], "relaxed_in": "r²SCAN", "starting_structure": "a calculated one, made by putting other elements into a structure from the Materials Project or the Crystallography Open Database and relaxing it with the learned potential PET-OMat"}, "values": {"sites": {"Pd1": {"Vzz_1e21_V_per_m2": null}, "Pd2": {"Vzz_1e21_V_per_m2": null}, "In": {"Vzz_1e21_V_per_m2": -11.0, "asymmetry": 0.83, "Vzz_axis": "at 53° to its shortest bond (to Pd)", "isotope": "115In", "quadrupole_coupling_size_MHz": 206, "highest_NQR_line_MHz": 32.3}, "P": {"Vzz_1e21_V_per_m2": 4.88, "asymmetry": 0.33}}}, "ground_state": {"method": "r²SCAN", "program": "dft", "energy_above_hull_meV_per_atom": 23, "magnetic_order": "none"}, "notes_on_the_results": {"notes": ["In 10²¹ V/m², Vzz comes out as −6.71 (asymmetry 0.37) at Pd1 and −4.96 (asymmetry 0.62) at Pd2. That isn't given as a value, since it's what is left of large parts that cancel, on which our codes have disagreed.", "By Löwdin's projections, In's p orbital along the axis of Vzz holds 0.75 electrons, and the two across it 0.60 each on average. These counts move charge from anions to cations, so they compare only between sites with like neighbours, and to about 0.03 electron. In our tests an imbalance of under 0.2 electron followed the gradient poorly.", "At P, a coarser mesh of k-points may change the gradient by up to a quarter, or by 0.04 × 10²¹ V/m² where it is small.", "Where the asymmetry is near 1, Vzz's sign and axis say little.", "The remaining notes are on the crystal's structure and ground state.", "The crystal's relaxation began in space group Cmc2_1 with 12 atoms in the primitive cell, and ended within 0.03 Å of the higher symmetry of space group Cmcm."]}, "run_times": {"this_property": ["r²SCAN single point with electric field gradients, 2 runs (12 atoms): 23 s (448 k-points) and 29 s (840 k-points) on 16 vCPUs (AMD EPYC).", "r²SCAN single point (12 atoms, 448 k-points): 24 s on 16 vCPUs (AMD EPYC).", "Together these used 20 vCPU-minutes."]}}